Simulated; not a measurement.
{"property": "migration barrier, by several methods", "host": "Ga2O3", "host_structure": "β-phase", "defect": "interstitial Be", "charge": 2, "unpaired_electrons": 0, "definition": "The highest point of the lowest path that was found on which the guest can travel without end in at least one direction, counted from the defect's lowest form (a form is a relaxed local minimum), at a fixed charge and spin. As for diffusion in equilibrium, the path needn't pass through that form, though a guest that starts there has to get out of it first. The guest may take a host atom's site while that atom stays beside it (within 3.3 Å for the lowest form, unless the path has a lower one, and about 4.5 Å on the way, or 0.3 Å more in the larger cell). It leaves out the energy to form the defect, and any trapping at others. That path is r²SCAN's, for travel along [0 1 0]. Only this charge was tried. It needn't be the stable one at a given Fermi level.", "in_every_method": "The structures are r²SCAN's, in fixed supercells on the host's r²SCAN lattice, and the other methods' values are at those. A method shares the doubts of those that it builds on. There is no zero-point, thermal or spin–orbit term, and the two functionals have no added dispersion term. The values are for supercells with no spin polarisation, and a state with opposite moments on two parts of the defect can be lower. A charged cell has a uniform background, and no correction, which would nearly cancel in a barrier.", "check_against_measurements": "The only measured barriers of interstitials in oxides were of H, Li and He in TiO₂, SnO₂ and In₂O₃. The methods agreed far better with each other than with those. The search can miss a lower form or path, which no later method would mend, and a measured barrier can include trapping or be along a harder direction.", "methods": [{"method": "r²SCAN", "program": "dft", "how": "Plane-wave PAW DFT, on the host's r²SCAN lattice, with the supercell fixed and all atoms free. Forms were relaxed from many starts and joined by climbing-image elastic bands, in r²SCAN at 420 eV, in 90 sites with one mean-value k-point. The search then went on from its low forms and hops in 240 sites with one mean-value k-point. In all it took 156 relaxations and 118 bands in r²SCAN. r²SCAN's barrier is from single points on the deciding structures, at 520 eV with 2×2×2 k-points. Those runs were made earlier, and aren't among the times below.", "known_error": "It missed 5 measured barriers in oxides by 0.42 eV on average (at worst 1.16 too low).", "barrier_eV": 0.85}, {"method": "HSE06", "program": "dft", "how": "r²SCAN's value, plus the change from r²SCAN to HSE06 in self-consistent single points, in 90 sites at 520 eV with one mean-value k-point.", "known_error": "It missed 5 measured barriers in oxides by 0.44 eV on average (at worst 1.17 too low).", "barrier_eV": 0.85}, {"method": "RPA+ on r²SCAN's orbitals", "program": "dft", "how": "r²SCAN's value, plus the change from r²SCAN to exact exchange with random-phase correlation and a local short-range correction, evaluated once on r²SCAN's orbitals. That is for the whole cell of 90 sites at 500 eV, without the cores' correlation, at the one k-point (½, ½, 0).", "known_error": "It missed 5 measured barriers in oxides by 0.47 eV on average (at worst 1.16 too low). Another k-point moved its change by up to 0.24 eV in a test with a small gap, and by 0.03 or less in four others.", "barrier_eV": 0.85, "each_run_with_its_scf": ["25.4 minutes on 32 vCPUs, with 24 GiB", "23.1 minutes on 32 vCPUs, with 24 GiB"]}, {"method": "RPA+ on HSE06's orbitals", "program": "dft", "how": "HSE06's value, plus the change from HSE06 to exact exchange with random-phase correlation and a local short-range correction, evaluated once on HSE06's orbitals. That is for the whole cell of 90 sites at 500 eV, without the cores' correlation, at the one k-point (½, ½, 0).", "known_error": "It missed 5 measured barriers in oxides by 0.47 eV on average (at worst 1.16 too low). Other k-points moved its change by up to 0.05 eV in five hops in Si and Ge.", "barrier_eV": 0.85, "each_run_with_its_scf": ["28.7 minutes on 32 vCPUs, with 34 GiB", "27.0 minutes on 32 vCPUs, with 34 GiB"]}, {"method": "CCSD(T) embedded in RPA+", "program": "dft", "how": "The value in RPA+ on HSE06's orbitals, plus the change when coupled cluster with singles, doubles and perturbative triples replaces it for 40 electrons on and around 1 Be and 5 O, in the same cell and at the same k-point. It keeps about 8 to 11 virtual natural orbitals for each occupied one, with an MP2 correction for more. The rest of the crystal stays in RPA+.", "known_error": "It missed 5 measured barriers in oxides by 0.46 eV on average (at worst 1.13 too low). A larger region or more virtual orbitals moved it by up to 0.03 eV in five simple closed-shell hops.", "barrier_eV": 0.85, "each_run_with_its_scf_and_rpa": ["50.1 minutes on 32 vCPUs, with 34 GiB", "54.3 minutes on 32 vCPUs, with 34 GiB"]}], "warnings_in_those_runs": {"correlation_precision": "With these settings, the correlated method runs partly below double precision."}, "structures": {"about": "r²SCAN's places in the smaller cell, in Å, of the atoms near the change, at the minimum and then at the saddle, where like atoms are paired by nearness. The saddle needn't lie beside the minimum, so the arrows needn't show a single hop, and an atom's periodic image may be nearer to the guest than the place that is shown. A star marks CCSD(T)'s region.", "unit_cell_ang": [[12.255, 0.0, 0.0], [0.0, 3.039, 0.0], [-1.386, 0.0, 5.64]], "supercell_ang": [[0.0, -9.117, 0.0], [7.513, -4.558, -5.64], [10.869, 0.0, 5.64]], "atoms": ["Be* 0.00 0.00 0.00 → -0.01 -0.41 -0.95", "O* 1.28 0.00 -0.97 → 1.46 0.00 -1.01", "O* -0.98 -1.32 0.02 → -0.95 -1.40 -0.08", "O* -0.99 1.32 0.02 → -0.87 1.25 -0.13", "O* -0.17 -1.49 -3.00 → -0.18 -1.10 -2.56", "O* 0.54 0.00 1.68 → 0.53 -0.01 1.94", "Ga -1.73 0.00 1.46 → -1.43 0.01 1.29", "Ga -1.56 -1.51 -1.77 → -1.84 -1.55 -1.78", "Ga 2.20 0.00 0.74 → 1.99 0.02 0.80", "Ga 1.71 -1.53 -2.33 → 1.83 -1.55 -2.38", "Ga -1.56 1.51 -1.77 → -1.59 1.54 -1.80", "O -0.17 1.49 -3.00 → -0.15 1.57 -3.00", "O -2.54 0.00 -2.03 → -2.64 0.05 -2.03", "O 1.36 -3.03 -1.16 → 1.42 -3.01 -1.18", "Ga 1.71 1.54 -2.33 → 1.77 1.57 -2.35"]}, "run_times": ["r²SCAN single point, in the DFT code, 2 runs (91 atoms): 9 to 10 s each on 16 vCPUs (AMD EPYC).", "HSE06 single point, in the DFT code, 2 runs (91 atoms): 43 to 49 s each on 16 vCPUs (AMD EPYC).", "RPA+ single point on r²SCAN's orbitals, in the DFT code, 2 runs (91 atoms): 1,387 to 1,524 s each on 32 vCPUs (AMD EPYC).", "RPA+ single point on HSE06's orbitals, in the DFT code, 2 runs (91 atoms): 1,620 to 1,721 s each on 32 vCPUs (AMD EPYC).", "CCSD(T) within RPA+ single point on HSE06's orbitals, in the DFT code, 2 runs (91 atoms): 3,007 to 3,260 s each on 32 vCPUs (AMD EPYC)."]}